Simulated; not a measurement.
{"formula": "Sb2O2(CO3)", "space_group": "Cm", "property": "spin–orbit splittings at the band edges", "method": {"name": "r²SCAN with spin–orbit coupling", "program": "dft", "known_error": "In our tests on 11 semiconductors with no atom heavier than tellurium, r²SCAN's split-off energies were typically 5% under the measured ones (in Carrier and Wei, arXiv:cond-mat/0403409), while its gaps are usually too narrow, and its spin splittings have had only one test against measurement (Sakano et al., arXiv:1205.3005)."}, "notes": ["The bands, and so the gap, were made self-consistent with spin–orbit coupling, with no atom moved.", "Coordinates of k are in the reciprocal axes of the conventional cell.", "The remaining notes are on the crystal's structure and ground state.", "The gap in r²SCAN+rVV10 is typically 20 to 30% too narrow, by our tests."], "values": {"r²SCAN_gap_without_the_coupling_eV": 2.85, "r²SCAN_gap_with_the_coupling_eV": 2.83, "valence_top_at": "near k = (0.46, 0, −0.24)", "conduction_bottom_at": "near k = (0, 0.08, 0)", "valence_spin_splitting_meV": 18, "conduction_spin_splitting_meV": 26, "conduction_spin_splitting_coefficient_α_eV_Å": 0.31}, "structure": {"cell": {"a": 5.548, "b": 12.503, "c": 4.148, "beta": 128.42}, "sites": [["Sb", "4b", 0, 0.1573, 0], ["C", "2a", 0.4412, 0, 0.759], ["O", "2a", 0.7044, 0, 0.0999], ["O", "4b", 0.3082, 0.0911, 0.5891], ["O", "4b", 0.3671, 0.2503, 0.2397]], "relaxed_in": "r²SCAN+rVV10", "starting_structure": "a calculated one from the Alexandria database"}, "ground_state": {"method": "r²SCAN+rVV10", "program": "dft", "energy_above_hull_meV_per_atom": 57, "magnetic_order": "none"}, "notes_on_the_results": {"notes": ["Without the coupling, neither edge is a threefold level that lies clear of the other bands, so no split-off energy is given.", "Spins at the valence edge: the band's two branches lie 18 meV apart, with their spins along [0 1 0]. The edge is a valley away from the k-points at which time reversal makes them meet, so it has no linear coefficient. Of such points the band comes nearest to the edge at the zone-boundary point k = (0.5, 0.5, −0.5), 195 meV lower, near which its branches part by 2αk, with α of 0.11 eV Å roughly along [3 0 2] and next to nothing across it.", "Spins at the conduction edge: the band's two branches lie 26 meV apart. The edge lies 0.042 Å⁻¹ from Γ, where time reversal makes them meet, and 3.9 meV lower than the band there. Near Γ they part by 2αk, with a linear coefficient α of 0.31 eV Å along [0 1 0] and next to nothing across it. The spins keep mostly to one axis, along [2 0 −1]. Their component along it makes up 99% of their squared length, with each direction of k weighted by its splitting squared. Rashba's pattern makes up 55% of the spins' squared length, with the same weights."]}, "run_times": {"this_property": ["r²SCAN single point, 2 runs (8 atoms): 6 s (90 k-points) and 13 s (320 k-points) on 4 vCPUs (AMD EPYC).", "r²SCAN single point with band energies, 3 runs (8 atoms, 90 k-points): from 6 s (bands at 16 k-points) to 13 s (bands at 155 k-points) on 4 vCPUs (AMD EPYC), summing to 25 s.", "r²SCAN+SOC single point with band energies (8 atoms, 90 k-points, with a search for the band edges over many further k-points): 18 s on 16 vCPUs (AMD EPYC).", "Together these used 7.7 vCPU-minutes."]}}